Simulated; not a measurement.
{"step": "CH2CN* + O* → CHCN* + OH*", "face": "W(110)", "about": "Part of a network of reactions for the thermal atomic layer deposition of W on itself. The slab was cut from the crystal at rev-vdW-DF2's lattice (a = 3.172 Å), and is 6.7 Å thick, with its lowest 50% of atoms held. In rev-vdW-DF2's tests of this slab with Cl, CO and an adatom, a finer k-mesh than the energies' moved an energy of adsorption by up to 0.04 eV (2.1%), a wider cell (where the site was the same) by 0.010 eV (0.5%), and more held layers by 0.02 eV (0.8%), where the percentages are of those energies' mean size.", "method": "Plane-wave PAW DFT in our DFT code. rev-vdW-DF2 made the structures and vibrations, from starts that learned potentials proposed, and r²SCAN+rVV10, optB88-vdW and RPBE are single points on those structures. optB88-vdW is close kin to rev-vdW-DF2, so their agreement shows little, and RPBE has no dispersion, so it binds large fragments too weakly. A star marks what is adsorbed. Each fragment is alone in its cell on a clean face, where a film that grows is crowded and rough. Energies are electronic, with no zero-point energy unless they say so. The slab is W64, with its lowest 32 atoms held, in a cell of 1.14 nm² by 22.5 Å, with a dipole correction. Its k-mesh is 3×3 for structures and 3×3 for energies, which are extrapolated from a Gaussian smearing of 0.2 eV. Each energy had a search for lower electronic states. rev-vdW-DF2's also tested for a magnet, and the other methods have spin only where it found one. Wavenumbers are with the slab held still, so by the reduced mass the stretch of a bond to one of its atoms is too low, by up to about half where that atom is much the lighter. Reactants and products are each at their lowest found, and apart, from runs that aren't among those timed here. Atoms count as bonded within 1.22 times the sum of their covalent radii plus 0.1 Å, and hollows of different stacking aren't told apart.", "search": "The learned potential PET-MAD began 18 scans and 40 guesses with the bonds half made, and refined the lowest, which it also tried at 24 other places. Another learned potential climbed from 32 copies of the lowest tops. DFT tried 4 of the lowest paths, and a lower one may exist. Moves between sites and conformers are taken to be faster than the step. One calculator jumped between all these structures, which is the likely cause of any warning on its trajectory's energy.", "known_errors": ["Against 15 barriers of small molecules on Ru, Rh, Ir and NiAl, derived from measurements (three are those of functionals that match molecular beams, one of them RPBE), the mean absolute error was 0.41 eV (46% of the mean size) in rev-vdW-DF2, 0.50 (55%) in r²SCAN+rVV10, 0.35 (39%) in optB88-vdW and 0.16 (18%) in RPBE. On average rev-vdW-DF2 put the 7 from the gas 0.56 eV (77%) too low, the 5 splittings on the surface 0.29 eV (31%) too low and the 3 recombinations 0.28 eV (22%) too high. In rev-vdW-DF2, 29 differences between them of over 0.2 eV (0.87 on average) were 58% off, and 86% had the right sign. So rev-vdW-DF2 missed our pass mark (0.2 eV and 25%, with differences under 50% off and 85% right in sign). RPBE met it. Trends between faces are barely tested. No measured case had a halogen, a precursor or a large ligand, or was on Mo or a silicide.", "A random 162 steps were searched again on PET-MAD alone, about three times as hard and from another seed. In rev-vdW-DF2 its top was over 0.1 eV lower (about 14% of a typical barrier) in 24, and that much higher in 11. Only 10 of the lower ones were converged saddles that lead to the products, and those were at most 0.5 eV lower.", "As a test of the program alone, VASP made r²SCAN+rVV10 single points on the same structures for 1099 steps of smaller fragments without spin. Its barriers differed from our DFT code's by a mean 0.004 eV (0.6% of their mean size), and by at most 0.03."], "outcome": "The top is a saddle that was converged on DFT's forces, with a negative curvature along its mode. DFT relaxations from its two sides gave the structures before and after it. Those could stop at 0.05 eV/Å, so either may be a shelf and no true minimum.", "top_above_the_reactants_eV": {"rev-vdW-DF2": 1.69, "r²SCAN+rVV10": 1.82, "optB88-vdW": 1.7, "RPBE": 1.76, "range": "0.13 eV, 7% of their mean size (0.13 eV without RPBE)"}, "reaction_energy_eV": {"rev-vdW-DF2": 1.02, "r²SCAN+rVV10": 0.96, "optB88-vdW": 1.11, "RPBE": 1.16, "range": "0.20 eV, 19% of their mean size (0.15 eV without RPBE)", "signs": "agree"}, "rates": {"about": "By transition-state theory, at kT/h over the highest in free energy of the top and the two sides, with no tunnelling, diffusion or count of equivalent paths. Where two fragments meet, a constant is per site, and is to be multiplied by both coverages. The adsorbate's atoms vibrate harmonically on a rigid slab, with imaginary modes and those under 50 cm⁻¹ raised to that, which understates the entropy of what is loosely bound.", "°C": [200, 300, 400], "forward": {"rev-vdW-DF2_zero_point_change_to_the_top_eV": -0.13, "rev-vdW-DF2_prefactor_over_the_top_at_300_°C_per_s": "5.2e+12", "log10_rate_constant_per_s": {"rev-vdW-DF2": [-4.0, -1.1, 1.0], "r²SCAN+rVV10": [-5.4, -2.2, 0.0], "optB88-vdW": [-4.1, -1.2, 0.9], "RPBE": [-4.7, -1.7, 0.5], "range": [1.4, 1.1, 1.0], "range_without_RPBE": [1.4, 1.1, 1.0]}}, "backward": {"rev-vdW-DF2_zero_point_change_to_the_top_eV": -0.09, "rev-vdW-DF2_prefactor_over_the_top_at_300_°C_per_s": "7.1e+12", "log10_rate_constant_per_s": {"rev-vdW-DF2": [6.6, 7.7, 8.5], "r²SCAN+rVV10": [4.7, 6.1, 7.1], "optB88-vdW": [7.5, 8.4, 9.1], "RPBE": [7.5, 8.4, 9.1], "range": [2.8, 2.3, 2.0], "range_without_RPBE": [2.8, 2.3, 2.0]}}}, "in_rev-vdW-DF2": {"apart": {"CH2CN*": "C to 1 W; C to 3 W; N to 3 W", "O*": "O to 3 W", "CHCN*": "C to 3 W (×2); N to 3 W", "OH*": "O to 3 W"}, "along_the_path": {"before": {"eV_against_the_top_on_the_structures_mesh": -1.58, "parting_C1–H3_Å": 1.09, "forming_H3–O6_Å": 2.22, "bonded": "C to 1 W; C to 3 W; N to 3 W; O to 3 W"}, "top": {"eV_against_the_top_on_the_structures_mesh": 0.0, "parting_C1–H3_Å": 1.61, "forming_H3–O6_Å": 1.1, "bonded": "C to 1 W; C to 3 W; N to 3 W; O to 2 W"}, "after": {"eV_against_the_top_on_the_structures_mesh": -0.56, "parting_C1–H3_Å": 3.71, "forming_H3–O6_Å": 0.98, "bonded": "C to 3 W (×2); N to 3 W; O to 2 W"}}, "at_the_top": {"bonds_to_the_slab_Å": {"C1–W(s)": [2.19], "C4–W(s)": [2.15, 2.26, 2.57], "N5–W(s)": [2.05, 2.2, 2.27], "O6–W(s)": [2.04, 2.11]}, "own_bonds_Å": {"C1–H2": 1.09, "C1–C4": 1.37, "C4–N5": 1.38, "H3–O6": 1.1}, "bader_charge_e": -2.28, "bader_charges_e": {"C1": -0.36, "H2": 0.07, "H3": 0.51, "C4": -0.11, "N5": -1.24, "O6": -1.14}, "work_function_eV": {"clean": 5.02, "with_it": 4.92}, "d_band_centre_of_the_bonded_atoms_when_clean_eV": 0.0, "largest_move_of_a_slab_atom_Å": 0.17, "wavenumbers_cm-1": "536i 152 242 286 299 330 400 426 529 578 638 849 891 957 1142 1308 1478 3047", "structure_Å": "C1 0.00 0.00 2.23; H2 0.46 0.49 3.09; H3 -0.05 -1.60 2.05; C4 -1.12 0.44 1.57; N5 -1.99 1.49 1.37; O6 -0.12 -2.59 1.58; W(s) 0.49 -0.18 0.11; W(s) -2.40 -0.28 0.00; W(s) -0.52 2.40 0.01; W(s) -3.31 2.36 0.07; W(s) -1.49 -2.85 0.09; W(s) 1.32 -2.87 0.06"}}, "run_times": ["a search for a fragment's poses with the learned potential PET-MAD (69 atoms): 329 s on 16 vCPUs (Intel Xeon).", "a search for a step's saddles with the learned potential PET-MAD (70 atoms): 1,558 s on 16 vCPUs (AMD EPYC).", "rev-vdW-DF2 search for a saddle and its ends in our DFT code, with the learned potential PET-MAD choosing the steps, 2 runs (70 atoms): 2,232 to 3,287 s each on 16 vCPUs (Intel Xeon).", "rev-vdW-DF2 relaxation of a slab in our DFT code (64 atoms): 78 s on 16 vCPUs (Intel Xeon).", "rev-vdW-DF2 single point on a slab in our DFT code, with a search for lower electronic states, 3 runs (64 to 70 atoms): 35 to 1,216 s each on 16 vCPUs (AMD EPYC, Intel Xeon).", "r²SCAN+rVV10 single point on a slab in our DFT code, with a search for lower electronic states, 2 runs (64 to 70 atoms): 174 to 196 s each on 16 vCPUs (AMD EPYC, Intel Xeon).", "optB88-vdW single point on a slab in our DFT code, with a search for lower electronic states, 2 runs (64 to 70 atoms): 75 to 176 s each on 16 vCPUs (AMD EPYC, Intel Xeon).", "RPBE single point on a slab in our DFT code, with a search for lower electronic states, 2 runs (64 to 70 atoms): 36 to 46 s each on 16 vCPUs (AMD EPYC).", "searches for saddles and their ends with a learned potential, and not DFT (70 atoms): 19 s on one shared H100.", "rev-vdW-DF2 force constants of an adsorbate by finite differences in our DFT code (70 atoms): 1,105 s on 16 vCPUs (AMD EPYC)."]}